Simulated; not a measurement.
{"formula": "Li3ScBr6", "space_group": "C2", "property": "electric field gradients and quadrupole couplings", "method": {"name": "r²SCAN+rVV10", "program": "dft", "known_error": "In our tests on 74 crystals, 83 quadrupole couplings of various elements lay typically 10% from the measured ones, and within 25% four times in five, though small ones can be far off."}, "notes": ["The gradients are for atoms at rest. Vzz is the tensor's principal value of largest size. A coupling is the size of eQVzz/h, for the isotope's tabulated quadrupole moment Q (Stone, IAEA, INDC(NDS)-0833, 2021). A site's number counts its element's sites in the structure's order.", "The remaining notes are on the crystal's structure and ground state.", "The gap of a halide in r²SCAN+rVV10 is typically 25 to 35% too narrow, by our tests."], "caution": "Some of these results are doubtful; see the notes after them.", "structure": {"cell": {"a": 6.688, "b": 11.506, "c": 6.684, "beta": 109.54}, "sites": [["Li", "2a", 0, 0, 0], ["Li", "2a", 0, 0.3384, 0], ["Li", "2b", 0, 0.5076, 0.5], ["Sc", "2a", 0, 0.67, 0], ["Br", "4c", 0.2375, 0.5064, 0.2472], ["Br", "4c", 0.245, 0.8336, 0.2387], ["Br", "4c", 0.246, 0.6658, 0.7618]], "relaxed_in": "r²SCAN+rVV10", "starting_structure": "a calculated one, made by putting other elements into a structure from the Materials Project or the Crystallography Open Database and relaxing it with the learned potential PET-OMat"}, "values": {"sites": {"Li1": {"Vzz_1e21_V_per_m2": 0.05, "asymmetry": 0.01, "isotope": "7Li", "quadrupole_coupling_size_MHz": 0.049, "highest_NQR_line_MHz": 0.024}, "Li2": {"Vzz_1e21_V_per_m2": -0.019, "asymmetry": 0.28, "isotope": "7Li", "quadrupole_coupling_size_MHz": 0.018, "highest_NQR_line_MHz": 0.009}, "Li3": {"Vzz_1e21_V_per_m2": -0.035, "asymmetry": 0.02, "isotope": "7Li", "quadrupole_coupling_size_MHz": 0.033, "highest_NQR_line_MHz": 0.017}, "Sc": {"Vzz_1e21_V_per_m2": -0.41, "asymmetry": 0.19, "isotope": "45Sc", "quadrupole_coupling_size_MHz": 2.17, "highest_NQR_line_MHz": 0.463}, "Br1": {"Vzz_1e21_V_per_m2": -7.24, "asymmetry": 0.96, "Vzz_axis": "towards a neighbouring Li", "isotope": "79Br", "quadrupole_coupling_size_MHz": 54.0, "highest_NQR_line_MHz": 30.8}, "Br2": {"Vzz_1e21_V_per_m2": 12.3, "asymmetry": 0.08, "Vzz_axis": "along its bonds to Li and Sc", "isotope": "79Br", "quadrupole_coupling_size_MHz": 91.7, "highest_NQR_line_MHz": 45.9}, "Br3": {"Vzz_1e21_V_per_m2": 6.51, "asymmetry": 1.0, "isotope": "79Br", "quadrupole_coupling_size_MHz": 48.6, "highest_NQR_line_MHz": 28.0}}}, "ground_state": {"method": "r²SCAN+rVV10", "program": "dft", "energy_above_hull_meV_per_atom": 3, "magnetic_order": "none"}, "notes_on_the_results": {"notes": ["By Löwdin's projections, Br1's p orbital along the axis of Vzz holds 1.90 electrons, and the two across it 1.83 each on average; Br2's p orbital along the axis of Vzz holds 1.79 electrons, and the two across it 1.89 each on average; Br3's p orbital along the axis of Vzz holds 1.79 electrons, and the two across it 1.89 each on average. These counts move charge from anions to cations, so they compare only between sites with like neighbours, and to about 0.03 electron. In our tests an imbalance of under 0.2 electron followed the gradient poorly.", "Where the asymmetry is near 1, Vzz's sign and axis say little."]}, "run_times": {"this_property": ["r²SCAN+rVV10 single point with electric field gradients (10 atoms, 180 k-points): 10 s on 16 vCPUs (Intel Xeon).", "r²SCAN+rVV10 single point (10 atoms, 180 k-points): 11 s on 16 vCPUs (Intel Xeon).", "Together these used 5.6 vCPU-minutes."]}}